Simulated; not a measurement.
{"material": "AlN with Zn on 12.5% of the cation sites and compensating vacancies on 4.17% of the N sites, stress-free", "series": ["AlN with 6 X on cation sites and 2 anion vacancies, in a cell of 48 formula units, stress-free: the element X changes", "AlN with 3n Zn on cation sites and n anion vacancies, in a cell of 48 formula units, stress-free: the number n changes", "Wurtzites with 6 Zn on cation sites and 2 anion vacancies, in a cell of 48 formula units, stress-free: the host changes"], "method": "Plane-wave PAW DFT in our DFT code, with static nuclei, in a neutral periodic cell of 48 formula units, Al42Zn6N46. Structures were searched with the learned potential PET-MAD, which also proposed the steps, and relaxed on r²SCAN+rVV10's forces at the k-point (¼, ¼, ¼). Values in r²SCAN, PBEsol and LDA are each relaxed again in that functional, on its own lattice, and HSE06's are single points on the r²SCAN+rVV10 structures. Energies, gaps and charges are taken on four k-points that include Γ, after a search for lower electronic states, which also tries spin in the main method, and in the others if the gap is narrow. A gap is between the last filled and the first empty level there, a defect's included. The smooth cutoff is centred at 570 eV, or 510 eV in HSE06. The cell's size and c/a are free, and it keeps its hexagonal or cubic shape. The cations are in one fixed quasi-random arrangement. Coordinations are Hoppe's effective ones, with their weighted bond lengths. PET-MAD tried each compensating vacancy or guest anion on each site in turn, separately in each stress-free phase. The layered structure is the wurtzite's own cell, relaxed with each column's mean buckling held at zero, so it needn't be a minimum. Rock salt and zinc blende have a quasi-random arrangement of their own. Two cells' levels are lined up by the mean electrostatic potential at their N atoms. There is no vibrational, surface or interface energy.", "known_errors": ["The checks against measurements give mean differences, for r²SCAN+rVV10 unless another method is named. Our marks were set beforehand. A value's is in brackets, and changes between compositions or stresses have to be within 50% of their size, with 80% going the right way.", "The lattice constant a, against AlScN and GaScN films: 0.8% off on 13 values (mark 1%); the changes are 31% off; 9 of 9 go the right way. This met our marks.", "The ratio c/a, against AlScN, AlBN, GaScN and ZnMgO films: 0.9% off on 20 values (mark 1.5%); the changes are 33% off; 12 of 12 go the right way. This met our marks.", "The HSE06 gap, against AlScN, AlBN, AlYN and ZnMgO films: 12% off on 13 values (mark 10%); the changes are 39% off; 7 of 8 go the right way. This missed our marks.", "The dopant's share past which rock salt is lower than wurtzite, against where it first appears in films: 33% off on 4 values (mark 25%). This missed our marks. It's 49% against 35 to 40% in AlScN, 37% against 58% in ZnMgO, and 19% against 30% in AlCrN.", "Other dopants weren't checked, nor the effects of vacancies or strain.", "VASP's r²SCAN+rVV10 differs by 1% on 7 energies (of 339 meV per formula unit on average).", "In undoped crystals, on 33 energies (of 350 meV per formula unit on average), the differences from the RPA are 3% for r²SCAN+rVV10, 5% for r²SCAN, 9% for PBEsol, 6% for LDA and 4% for HSE06.", "A doped cell's stress-free phases are searched twice, the second time harder. So a lower form may remain.", "Another quasi-random arrangement of the dopants changed 36 energies between phases by 5% on average, and 27 meV per formula unit at most."], "energy_over_the_wurtzite_phase_meV_per_formula_unit": {"layered hexagonal (held flat)": {"r²SCAN+rVV10": 196.4, "r²SCAN": 207.7, "PBEsol": 170.2, "LDA": 167.1, "HSE06": 200.7, "methods_agree_on_the_sign": "yes"}, "rock salt": {"r²SCAN+rVV10": 329.0, "r²SCAN": 371.5, "PBEsol": 250.0, "LDA": 238.1, "HSE06": 333.0, "methods_agree_on_the_sign": "yes"}, "zinc blende": {"r²SCAN+rVV10": 71.7, "r²SCAN": 72.0, "PBEsol": 65.9, "LDA": 66.3, "HSE06": 77.0, "methods_agree_on_the_sign": "yes"}}, "lowest_of_these": {"r²SCAN+rVV10": "wurtzite", "r²SCAN": "wurtzite", "PBEsol": "wurtzite", "LDA": "wurtzite", "HSE06": "wurtzite"}, "changes": {"from": "AlN, stress-free", "the layered hexagonal (held flat) phase's energy over the wurtzite phase's, in meV per formula unit": {"r²SCAN+rVV10": -21.0, "r²SCAN": -19.7, "PBEsol": -14.5, "LDA": -14.1, "HSE06": -15.2, "methods_agree_on_the_sign": "yes"}, "the rock salt phase's energy over the wurtzite phase's, in meV per formula unit": {"r²SCAN+rVV10": 28.1, "r²SCAN": 29.3, "PBEsol": 41.3, "LDA": 44.1, "HSE06": 42.6, "methods_agree_on_the_sign": "yes"}, "the zinc blende phase's energy over the wurtzite phase's, in meV per formula unit": {"r²SCAN+rVV10": 23.8, "r²SCAN": 23.7, "PBEsol": 21.4, "LDA": 21.2, "HSE06": 24.7, "methods_agree_on_the_sign": "yes"}, "the wurtzite phase's gap, in eV": {"r²SCAN+rVV10": -3.58, "r²SCAN": -3.5, "PBEsol": -3.01, "LDA": -3.31, "HSE06": -3.57, "methods_agree_on_the_sign": "yes"}, "the wurtzite phase's last filled and first empty levels, in eV": {"HSE06": [0.53, -3.03]}}, "phases": {"wurtzite": {"search": "PET-MAD relaxed 171 starts, of which 167 kept this phase, and r²SCAN+rVV10 refined 2.", "r²SCAN+rVV10": {"a_A": 3.131, "c_A": 5.016, "c_over_a": 1.602, "mean_u": 0.3839, "least_and_most_buckling_of_a_column_A": [0.13, 0.67], "volume_per_cation_site_A3": 21.29, "by_element": {"Al": {"coordination": 3.9, "bond_A": 1.886, "bader_charge_e": 2.5}, "Zn": {"coordination": 3.1, "bond_A": 1.96, "bader_charge_e": 1.01}, "N": {"coordination": 4.0, "bond_A": 1.892, "bader_charge_e": -2.41}}}, "r²SCAN": {"a_A": 3.135, "c_A": 5.024}, "PBEsol": {"a_A": 3.139, "c_A": 5.027}, "LDA": {"a_A": 3.113, "c_A": 4.986}, "gap_eV": {"r²SCAN+rVV10": 1.31, "r²SCAN": 1.4, "PBEsol": 1.1, "LDA": 1.11, "HSE06": 2.06}, "lowest_sites_found": [{"what": "anion vacancy", "bonded_sites": ["Al", "Zn", "Zn", "Zn"], "nearest_dopant_A": 1.9, "nearest_vacancy_A": 5.9}, {"what": "anion vacancy", "bonded_sites": ["Al", "Al", "Zn", "Zn"], "nearest_dopant_A": 1.9, "nearest_vacancy_A": 5.9}]}, "layered hexagonal (held flat)": {"r²SCAN+rVV10": {"a_A": 3.317, "c_A": 4.165, "c_over_a": 1.256, "mean_u": 0.5, "least_and_most_buckling_of_a_column_A": [0.0, 0.0], "volume_per_cation_site_A3": 19.85, "by_element": {"Al": {"coordination": 4.5, "bond_A": 1.94, "bader_charge_e": 2.52}, "Zn": {"coordination": 3.9, "bond_A": 2.025, "bader_charge_e": 1.07}, "N": {"coordination": 4.6, "bond_A": 1.947, "bader_charge_e": -2.44}}}, "r²SCAN": {"a_A": 3.321, "c_A": 4.173}, "PBEsol": {"a_A": 3.326, "c_A": 4.175}, "LDA": {"a_A": 3.301, "c_A": 4.132}, "gap_eV": {"r²SCAN+rVV10": 0.61, "r²SCAN": 0.69, "PBEsol": 0.4, "LDA": 0.46, "HSE06": 1.2}, "last_filled_and_first_empty_levels'_shifts_from_the_wurtzite_phase_eV": {"HSE06": [0.74, -0.12]}}, "rock salt": {"search": "PET-MAD relaxed 171 starts, of which 171 kept this phase, and r²SCAN+rVV10 refined 18.", "r²SCAN+rVV10": {"a_A": 4.076, "volume_per_cation_site_A3": 16.93, "by_element": {"Al": {"coordination": 5.7, "bond_A": 2.016, "bader_charge_e": 2.53}, "Zn": {"coordination": 5.3, "bond_A": 2.099, "bader_charge_e": 1.14}, "N": {"coordination": 5.8, "bond_A": 2.024, "bader_charge_e": -2.46}}}, "r²SCAN": {"a_A": 4.082}, "PBEsol": {"a_A": 4.085}, "LDA": {"a_A": 4.05}, "gap_eV": {"r²SCAN+rVV10": 0.99, "r²SCAN": 1.06, "PBEsol": 0.64, "LDA": 0.67, "HSE06": 1.58}, "last_filled_and_first_empty_levels'_shifts_from_the_wurtzite_phase_eV": {"HSE06": [0.53, 0.05]}, "lowest_sites_found": [{"what": "anion vacancy", "bonded_sites": ["Al", "Al", "Al", "Al", "Zn", "Zn"], "nearest_dopant_A": 2.0, "nearest_vacancy_A": 5.0}, {"what": "anion vacancy", "bonded_sites": ["Al", "Al", "Al", "Al", "Zn", "Zn"], "nearest_dopant_A": 2.0, "nearest_vacancy_A": 5.0}]}, "zinc blende": {"search": "PET-MAD relaxed 171 starts, of which 171 kept this phase, and r²SCAN+rVV10 refined 2.", "r²SCAN+rVV10": {"a_A": 4.406, "volume_per_cation_site_A3": 21.38, "by_element": {"Al": {"coordination": 3.9, "bond_A": 1.884, "bader_charge_e": 2.48}, "Zn": {"coordination": 3.3, "bond_A": 1.97, "bader_charge_e": 1.01}, "N": {"coordination": 3.9, "bond_A": 1.892, "bader_charge_e": -2.4}}}, "r²SCAN": {"a_A": 4.412}, "PBEsol": {"a_A": 4.416}, "LDA": {"a_A": 4.38}, "gap_eV": {"r²SCAN+rVV10": 1.26, "r²SCAN": 1.35, "PBEsol": 1.0, "LDA": 1.02, "HSE06": 2.04}, "last_filled_and_first_empty_levels'_shifts_from_the_wurtzite_phase_eV": {"HSE06": [0.12, 0.11]}, "lowest_sites_found": [{"what": "anion vacancy", "bonded_sites": ["Al", "Al", "Zn", "Zn"], "nearest_dopant_A": 1.9, "nearest_vacancy_A": 7.0}, {"what": "anion vacancy", "bonded_sites": ["Al", "Al", "Zn", "Zn"], "nearest_dopant_A": 1.9, "nearest_vacancy_A": 7.0}]}}, "r²SCAN+rVV10_structure_of_the_wurtzite_phase": {"cell_A": [[9.393, 0.0, 0.0], [0.0, 10.846, 0.0], [0.0, 0.0, 10.033]], "fractional_positions": {"Al": "0.0005 0.9998 0.0000; 0.1676 0.2472 0.0028; 0.9994 0.1646 0.2500; 0.1615 0.4161 0.2514; 0.0006 0.9990 0.4982; 0.1665 0.2492 0.4975; 0.9985 0.1622 0.7502; 0.1384 0.4002 0.7637; 0.9985 0.5038 0.0019; 0.1660 0.7499 0.0031; 0.0013 0.6689 0.2515; 0.1662 0.9164 0.2502; 0.0007 0.5026 0.5016; 0.1654 0.7537 0.4986; 0.0019 0.6699 0.7515; 0.1652 0.9175 0.7501; 0.3336 0.9984 0.9975; 0.5010 0.2482 0.0019; 0.3292 0.1618 0.2507; 0.4703 0.3963 0.2658; 0.5009 0.2436 0.4995; 0.3324 0.1621 0.7523; 0.3355 0.5012 0.0054; 0.5011 0.7508 0.0017; 0.3336 0.6716 0.2508; 0.4992 0.9181 0.2497; 0.5007 0.7541 0.5009; 0.5010 0.9206 0.7504; 0.6675 0.9996 0.9999; 0.8330 0.2496 0.9998; 0.6685 0.1633 0.2510; 0.6678 0.9976 0.4985; 0.8328 0.2471 0.5016; 0.6676 0.1624 0.7501; 0.8387 0.4133 0.7424; 0.6682 0.5037 0.9320; 0.8357 0.7524 0.0003; 0.8360 0.9188 0.2495; 0.6680 0.5014 0.5089; 0.8366 0.7510 0.5012; 0.6692 0.6787 0.7445; 0.8352 0.9179 0.7494", "Zn": "0.3335 0.9988 0.5010; 0.5130 0.3970 0.7541; 0.3310 0.5048 0.4745; 0.3335 0.6957 0.7603; 0.8586 0.4039 0.2670; 0.6685 0.6952 0.2649", "N": "0.0012 0.0015 0.1885; 0.1652 0.2507 0.1903; 0.9989 0.1665 0.4404; 0.1557 0.4130 0.4400; 0.0000 0.0009 0.6895; 0.1668 0.2489 0.6907; 0.0012 0.1676 0.9393; 0.1691 0.4167 0.9424; 0.0066 0.5058 0.1870; 0.1669 0.7502 0.1910; 0.9999 0.6654 0.4409; 0.1562 0.9142 0.4352; 0.0049 0.5014 0.6926; 0.1571 0.7546 0.6861; 0.0004 0.6671 0.9397; 0.1653 0.9154 0.9415; 0.3323 0.9998 0.1879; 0.5004 0.2461 0.1908; 0.3327 0.1785 0.4346; 0.5126 0.4123 0.4428; 0.3317 0.9986 0.7044; 0.4978 0.2360 0.6859; 0.3339 0.1682 0.9427; 0.5007 0.4173 0.9532; 0.3337 0.4985 0.1973; 0.4929 0.7534 0.1866; 0.3340 0.6786 0.4395; 0.5113 0.9137 0.4348; 0.5087 0.7581 0.6875; 0.3336 0.6642 0.9522; 0.5019 0.9168 0.9410; 0.6676 0.9993 0.1887; 0.8317 0.2426 0.1867; 0.6689 0.1646 0.4401; 0.8323 0.4167 0.4610; 0.6695 0.9997 0.6899; 0.8338 0.2475 0.6921; 0.6664 0.1674 0.9395; 0.8375 0.4159 0.9359; 0.8441 0.7552 0.1865; 0.6685 0.6643 0.4568; 0.8344 0.9162 0.4398; 0.6731 0.5061 0.7075; 0.8382 0.7527 0.6910; 0.6686 0.6718 0.9376; 0.8343 0.9184 0.9391"}}, "run_times": ["one phase's search with PET-MAD, and its r²SCAN+rVV10 relaxations in our DFT code, 6 runs (94 atoms): 254 to 1,674 s each on 8 vCPUs (AMD EPYC, Intel Xeon).", "one route's r²SCAN+rVV10 relaxations and elastic bands in our DFT code, with starts and steps from PET-MAD (94 atoms): 1,778 s on 8 vCPUs (Intel Xeon).", "r²SCAN+rVV10 single points in our DFT code, with a search for lower electronic states and Bader charges (94 atoms): 463 s on 8 vCPUs (AMD EPYC).", "the phases, bands and saddle relaxed again in r²SCAN, in our DFT code, with steps from PET-MAD (94 atoms): 821 s on 8 vCPUs (Intel Xeon).", "r²SCAN single points in our DFT code, with a search for lower electronic states (94 atoms): 815 s on 8 vCPUs (Intel Xeon).", "the phases, bands and saddle relaxed again in PBEsol, in our DFT code, with steps from PET-MAD (94 atoms): 617 s on 8 vCPUs (Intel Xeon).", "PBEsol single points in our DFT code, with a search for lower electronic states (94 atoms): 225 s on 8 vCPUs (AMD EPYC).", "the phases, bands and saddle relaxed again in LDA, in our DFT code, with steps from PET-MAD (94 atoms): 614 s on 8 vCPUs (Intel Xeon).", "LDA single points in our DFT code, with a search for lower electronic states (94 atoms): 190 s on 8 vCPUs (Intel Xeon).", "HSE06 single points in our DFT code, with a search for lower electronic states (94 atoms): 89 s on one H100."]}